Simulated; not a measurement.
{"formula": "Pr2O3", "space_group": "P-3m1", "property": "the gap in a hybrid whose share of exact exchange follows the crystal's screening", "method": {"name": "a dielectric-dependent hybrid, starting from the crystal as relaxed in r²SCAN", "program": "dft", "run_in": "DD-r²SCANH", "in_general": "DD-r²SCANH is r²SCAN with a share 1/ε∞ of exact exchange at every range. Elements beyond Ni bring spin–orbit coupling, except beside some lanthanides. Zero-point motion, narrowing wide gaps by up to 1 eV, is omitted. Allowing for both, over 39 solids (Riemelmoser et al., 2026, Nat. Commun. 17, 8323) its mean error was 0.1 eV for gaps under 4.5 eV and 0.4 above. HSE06 rivals it only below 2 eV. The DFT code gives the permittivity and the levels, and our own scripts find the band edges among them.", "caveats": ["This hybrid has no fitted number, but its authors chose r²SCAN as its base by agreement with measured band gaps, and this crystal may have been among those compared.", "A structure of 1926 has it in P321. This is the accepted one, in P-3m1.", "Our PAW files hold the 4f electrons of Pr in the core, as those of a trivalent ion, so its 4f moments and levels are left out unless a method treats that shell by name."]}, "notes": ["The DFT code calculated the crystal as relaxed in r²SCAN, with no atom moved, in the dielectric-dependent hybrid DD-r²SCANH, which here is r²SCAN with 22.6% exact exchange at every range.", "The 4f electrons of Pr are held in the core, so this is the gap between the other bands, and any 4f level inside it is missed. The hybrid's stated error wasn't measured on such crystals.", "The DFT code can't include spin–orbit coupling with that core."], "structure": {"cell": {"a": 3.895, "c": 6.087}, "sites": [["Pr", "2d", "1/3", "2/3", 0.2475], ["O", "1a", 0, 0, 0], ["O", "2d", "1/3", "2/3", 0.6453]], "relaxed_in": "r²SCAN", "starting_structure": "a calculated one from the Materials Project"}, "values": {"band_gap_by_DD-r²SCANH_in_eV": 6.0, "excess_of_the_least_direct_gap_over_the_band_gap_by_DD-r²SCANH_in_eV": 0.36, "electronic_permittivity_by_r²SCAN": 4.42}, "notes_on_the_results": {"notes": ["That share is the inverse of the electronic permittivity, which by perturbation theory in r²SCAN is 4.42, the mean of the principal values 4.33, 4.47 and 4.47.", "Band gap in DD-r²SCANH, without spin–orbit coupling: 6.00 eV, indirect, from Γ to K. The least direct gap is 6.36 eV, at K."]}, "run_times": {"this_calculation": ["r²SCAN DFPT permittivity and Born charges with their ground state (5 atoms, 144 k-points, 144-point k-mesh for the field's response in a reduced basis): 50 s on 4 vCPUs (AMD EPYC).", "r²SCAN-based global hybrid single point with band energies (5 atoms, 75 k-points, bands at 8 k-points): 18 s on 16 vCPUs (AMD EPYC).", "Together these used 8.1 vCPU-minutes."]}}